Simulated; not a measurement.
{"formula": "Au2IBr", "space_group": "P2/c", "property": "relaxed structure and formation energy", "method": {"name": "r²SCAN+rVV10", "program": "our DFT code", "known_error": "On layered crystals in our tests, it missed measured formation enthalpies by 0.08 eV per atom and volumes by 1.9% on average. Its competing phases and elements may have used any of our builds. Put on one zero, their energies agreed within 0.13 meV per atom in nine of ten, but about one magnetic run in fifty ended in another state."}, "notes": ["The values with spin–orbit coupling rest on a further run, with no atom moved. All the others leave it out. In our tests on six compounds, our DFT code and VASP differed by 0.01 eV per atom on average in the coupling's effect on the formation energy.", "The hull is built from a list of measured and predicted phases of these elements, in the same method. Most of those were relaxed by a learned potential and then loosely by DFT, which in a few left the potential's cell as it was.", "In our tests the cohesive energies of 22 transition metals missed by 0.4 eV per atom on average, and a compound carries its elements' errors in proportion.", "A label such as Au1 counts that element's sites, in the structure's order.", "The formation energy is relative to fcc Au, solid I₂ and solid Br₂.", "Our list of phases has no other structure of this formula, so none was compared.", "In our tests on compounds of Rh, Ir, Pd, Pt or Au with oxygen or a halogen, the gap in r²SCAN+rVV10 was typically 30 to 50% narrower than HSE06's, which may itself be too wide."], "values": {"formation_energy_eV_per_atom": -0.046, "energy_above_hull_meV_per_atom": 35, "cohesive_energy_eV_per_atom": 2.69, "band_gap_eV": 2.03, "gap_is_direct": false, "least_direct_gap_eV": 2.12, "density_g_per_cm3": 8.22, "volume_Å3_per_atom": 30.32, "magnetic_order": "none", "formation_energy_with_spin_orbit_eV_per_atom": -0.011, "band_gap_with_spin_orbit_eV": 1.98, "least_direct_gap_with_spin_orbit_eV": 2.01, "dimensions_of_bonding": 2, "is_polar": false, "nearest_neighbours_Å": {"Au–Br": 2.47, "Au–I": 2.57}, "neighbours": {"Au1": "1 Br at 2.47 Å, 1 I at 2.57 Å (Br–Au–I 178°) and 3 Au (1 at 2.96, 1 at 2.98 and 1 at 3.00 Å)", "Au2": "1 Br at 2.48 Å, 1 I at 2.57 Å (Br–Au–I 171°) and 2 Au at 2.98 and 3.00 Å [2 more I at 3.74 to 3.78 Å]", "I": "2 Au at 2.57 Å (103° apart)", "Br": "2 Au at 2.47 and 2.48 Å (75° apart)"}, "lowest_mixture_of_other_formulas": [{"formula": "Au2I3Br3", "space_group": "P1", "share_of_atoms": 0.667, "formation_energy_eV_per_atom": -0.122, "structure_is_from": "our own calculations"}, {"formula": "Au", "share_of_atoms": 0.333}], "energy_above_that_mixture_meV_per_atom": 35}, "structure": {"cell": {"a": 7.177, "b": 4.967, "c": 13.676, "beta": 95.64}, "sites": [["Au", "4g", 0.0218, 0.162, 0.3587], ["Au", "4g", 0.2614, 0.1914, 0.9945], ["I", "4g", 0.3121, 0.4648, 0.3592], ["Br", "4g", 0.2606, 0.1204, 0.6361]], "relaxed_in": "r²SCAN+rVV10", "before_relaxation": {"source": "a calculated one from the Alexandria database", "space_group": "P2/c", "cell": {"a": 7.734, "b": 5.274, "c": 14.162, "beta": 95.74}, "sites": [["Au", "4g", 0.0282, 0.1831, 0.3591], ["Au", "4g", 0.2416, 0.1999, 0.9906], ["I", "4g", 0.2953, 0.4817, 0.3578], ["Br", "4g", 0.2381, 0.0805, 0.6318]]}}, "notes_on_the_results": {"notes": ["DFT reaches this structure both by itself and after a learned potential has taken the relaxation's first steps. No distortion of lower symmetry was looked for, except any that an order of spins or orbitals brings, so the crystal may be unstable against one.", "The strongest bonds, judged by their lengths, form layers, and the shortest contact between those is I–Br at 3.69 Å.", "No moments survive from a start with parallel spins.", "The band gap is indirect, from the zone-boundary point k = (0, 0.5, 0) to Γ. The least direct gap lies at the zone-boundary point k = (0.5, 0.5, 0). Here k is in the reciprocal axes of the conventional cell."]}, "run_times": {"relaxation_and_ground_state": ["The learned potential PET-MAD, first guess at the structure, which DFT may not use (16 atoms): 12 s on 4 vCPUs (Intel Xeon).", "Our DFT code, r²SCAN+rVV10 single point, 2 runs (16 atoms, 18 k-points): 16 s and 38 s (spin-polarised) on 4 vCPUs (Intel Xeon).", "Our DFT code, r²SCAN+rVV10 single point (16 atoms, 18 k-points, spin-polarised): 13 s on 16 vCPUs (Intel Xeon).", "Our DFT code, r²SCAN+rVV10 relaxation, 4 runs (16 atoms): from 14 s (12 k-points, 6 steps) to 34 s (18 k-points, 9 steps) on 16 vCPUs (Intel Xeon), summing to 86 s.", "Our DFT code, r²SCAN+rVV10 single point with band energies, 2 runs (16 atoms, 24 k-points): 21 s (bands at 40 k-points) and 30 s (bands at 56 k-points) on 16 vCPUs (Intel Xeon).", "Our DFT code, r²SCAN+rVV10+SOC single point with band energies (16 atoms, 18 k-points, bands at 10 k-points): 23 s on 16 vCPUs (Intel Xeon).", "Together these used 51 vCPU-minutes."]}}